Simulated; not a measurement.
{"formula": "RhAu8", "space_group": "I4/mmm", "property": "plasma frequency and Fermi velocity", "method": {"name": "r²SCAN", "program": "The DFT code and BoltzTraP2 26.3.1", "known_error": "In our tests on 28 metals, its plasma frequencies missed the measured ones by 13% in the median and were mostly too high, most of all in the magnets Fe and FeSn, at 1.7 and 2.6 times the measured."}, "notes": ["BoltzTraP2 interpolated the bands from 150 irreducible k-points. The sums over the Fermi surface are at 300 K, without spin–orbit coupling. The plasma frequency is Drude's, unscreened. All electrons are taken to have one mean free path λ, which isn't calculated. Correlations that make electrons heavier are left out."], "values": {"plasma_frequency_eV": 5.74, "rms_fermi_velocity_1e5_m_per_s": 6.55, "resistivity_times_mean_free_path_1e-16_ohm_m2": 10.8, "lowest_plasma_frequency_eV": 5.5, "highest_plasma_frequency_eV": 5.85, "resistivity_times_mean_free_path_along_best_axis_1e-16_ohm_m2": 10.6, "resistivity_times_mean_free_path_along_worst_axis_1e-16_ohm_m2": 11.2}, "structure": {"cell": {"a": 8.68, "c": 4.082}, "sites": [["Rh", "2a", 0, 0, 0], ["Au", "8h", 0.3362, 0.3362, 0], ["Au", "8i", 0.3304, 0, 0]], "relaxed_in": "r²SCAN", "starting_structure": "a calculated one from the Alexandria database"}, "ground_state": {"method": "r²SCAN", "program": "dft", "energy_above_hull_meV_per_atom": 55, "magnetic_order": "none"}, "notes_on_the_results": {"notes": ["The plasma frequency is 5.85 eV in the ab plane and 5.50 along c, with a root mean square of 5.74. On their own k-mesh, these sums have 0.50 states per eV and atom at the Fermi level.", "The resistivity times λ is 10.6 × 10⁻¹⁶ Ω m² in the ab plane and 11.2 along c, with a harmonic mean of 10.8."]}, "run_times": {"this_property": ["r²SCAN single point with band energies (9 atoms, 320 k-points, bands at 78 k-points): 17 s on 4 vCPUs (AMD EPYC).", "r²SCAN single point with band energies, 2 runs (9 atoms, 320 k-points): 7 s (bands at 150 k-points) and 18 s (bands at 320 k-points) on 16 vCPUs (AMD EPYC).", "BoltzTraP2, band interpolation and Boltzmann transport, 2 runs (9 atoms, 5 bands): 12 s (150 irreducible k-points) and 13 s (78 irreducible k-points) on 4 vCPUs (AMD EPYC).", "Together these used 9.5 vCPU-minutes."]}}